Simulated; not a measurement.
{"formula": "RhO(SO4)", "space_group": "C2/c", "property": "band gap", "method": {"name": "HSE06, without phonons or spin–orbit coupling", "program": "dft", "known_error": "In our tests HSE06 closed several narrow gaps, of up to 0.3 eV, and an optical one of 0.75 eV. A zero can also be false where the real crystal has a lower symmetry."}, "notes": ["The calculation keeps the crystal's symmetry, so it could miss a gap that needs orbitals or charges to order, or atoms to pair.", "The remaining notes are on the crystal's structure and ground state.", "Without a U, r²SCAN can turn an insulating oxide or halide with moments into a metal.", "r²SCAN can give a metal moments that are too large, or that the real one lacks, and can choose the wrong order."], "caution": "Some of these results are doubtful; see the notes after them.", "structure": {"cell": {"a": 7.209, "b": 7.146, "c": 7.088, "beta": 119.27}, "sites": [["Rh", "4a", 0, 0, 0], ["S", "4e", 0, 0.3877, 0.25], ["O", "4e", 0, 0.9096, 0.25], ["O", "8f", 0.0145, 0.2744, 0.4311], ["O", "8f", 0.181, 0.4798, 0.8318]], "relaxed_in": "r²SCAN", "starting_structure": "a calculated one from the Alexandria database"}, "values": {"band_gap_eV": 0.0}, "ground_state": {"method": "r²SCAN", "program": "dft", "energy_above_hull_meV_per_atom": 78, "band_gap_eV": 0.0, "magnetic_order": "ferromagnetic", "kind_of_order_is_decided_in_this_method": false}, "notes_on_the_results": {"notes": ["HSE06 loses the moments that r²SCAN has, so its result is for a state without any.", "The valence and conduction bands overlap, by at least 0.03 eV.", "The remaining notes are on the crystal's structure and ground state.", "The magnetic order is undecided, since a rougher run with opposed spins, which are slight within the atomic spheres, ended near or below parallel spins and wasn't followed up."]}, "run_times": {"this_property": ["HSE06 single point with band energies (14 atoms, 147 k-points, bands at 9 k-points, spin-polarised): 1.9 min on 16 vCPUs (AMD EPYC).", "PBEsol+U single point (14 atoms, 18 k-points, spin-polarised): 8 s on 4 vCPUs (AMD EPYC).", "HSE06 single point (14 atoms, 147 k-points, spin-polarised): 3.5 min on 16 vCPUs (AMD EPYC).", "Together these used 86 vCPU-minutes."]}}